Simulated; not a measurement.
{"formula": "Al2SiO4(OH)2", "space_group": "Pnma", "property": "relaxed structure and ground state", "method": {"name": "optB88-vdW", "program": "VASP 6.6.1", "in_general": "The crystal is relaxed with density functional theory in VASP, a plane-wave PAW code, using optB88-vdW, a nonlocal van der Waals functional, with spin. DFT starts from a learned potential's guess (PET-MAD or PET-OMat) where that lies near the starting structure, and from the starting structure too where the guess goes far. A few collinear magnetic orders are tried wherever a moment survives, and the relaxation keeps the starting symmetry unless such an order lowers it. All this is at 0 K, for perfectly ordered crystals, without zero-point energy, spin–orbit coupling or a Hubbard U. VASP gives the energies, forces and stresses, and our own optimiser moves the atoms and the cell, with the stress corrected for the finite cutoff.", "caveats": ["The real crystal has each H in one of two places at random. This is an ordered model of it."]}, "structure": {"cell": {"a": 9.023, "b": 8.588, "c": 4.693}, "sites": [["Al", "8d", 0.1301, 0.0804, 0.0954], ["H", "8d", 0.2233, 0.1375, 0.5533], ["Si", "4c", 0.4393, 0.25, 0.8986], ["O", "4c", 0.0297, 0.25, 0.2941], ["O", "4c", 0.2541, 0.25, 0.9293], ["O", "8d", 0.0075, 0.5947, 0.2129], ["O", "8d", 0.248, 0.5632, 0.9072]], "relaxed_in": "optB88-vdW", "starting_structure": "a calculated one from the Open Quantum Materials Database", "before_relaxation": {"space_group": "Pnma", "cell": {"a": 8.948, "b": 8.479, "c": 4.662}, "sites": [["Al", "8d", 0.1298, 0.0802, 0.0974], ["H", "8d", 0.2211, 0.1383, 0.5615], ["Si", "4c", 0.4392, 0.25, 0.9004], ["O", "4c", 0.0276, 0.25, 0.2897], ["O", "4c", 0.2531, 0.25, 0.9283], ["O", "8d", 0.0061, 0.5933, 0.2162], ["O", "8d", 0.2482, 0.5652, 0.9115]]}}, "values": {"volume_Å3_per_atom": 8.27, "density_g_per_cm3": 3.29, "formation_energy_eV_per_atom": -2.604, "band_gap_eV": 5.41, "least_direct_gap_eV": 5.41, "magnetic_order": "none"}, "notes_on_the_results": {"notes": ["Relaxed Al₂SiO₄(OH)₂: space group Pnma, 44 atoms in the primitive cell, 8.27 Å³ per atom, 3.29 g/cm³", "Neighbours: Al has 6 O at 1.84 to 2.00 Å [AlO₆ octahedron, angles 84 to 100°]. H has 1 O at 0.97 Å, and faces 1 O at 2.03 Å (O–H···O 153°). Si has 4 O (3 at 1.66 and 1 at 1.68 Å) [SiO₄ tetrahedron, angles 107 to 115°]. O1, O2 and O3 have 1 Si at 1.66 to 1.68 Å and 2 Al at 1.91 to 2.00 Å. O4 has 1 H at 0.97 Å and 2 Al at 1.84 and 1.85 Å (Al–O–Al 141°). The shortest Al–Al distance is 2.87 Å and Al–Si 3.23 Å.", "Formation energy: −2.604 eV per atom, from fcc Al (space group Fm-3m), H₂ molecules, Si (space group Fd-3m) and O₂ molecules.", "Magnetism: no moments survive from a start with parallel spins.", "Band gap (optB88-vdW): 5.41 eV, direct, at Γ."]}, "run_times": {"this_calculation": ["The learned potential PET-MAD, first guess at the structure, which DFT may not use (44 atoms): 22 s on 4 vCPUs (AMD EPYC).", "VASP, optB88-vdW single point, 2 runs (44 atoms): 91 s (16 k-points, spin-polarised, light settings) and 4.0 min (60 k-points) on 32 vCPUs (AMD EPYC).", "The learned potential PET-OMat, finite-difference Hessian to precondition DFT's relaxation (44 atoms): 14 s on 4 vCPUs (Intel Xeon).", "VASP, optB88-vdW relaxation (44 atoms, 16 k-points, 3 steps): 8.1 min on 32 vCPUs (AMD EPYC).", "VASP, optB88-vdW single point with band energies (44 atoms, 24 k-points, bands at 62 k-points): 4.3 min on 32 vCPUs (AMD EPYC).", "Together these used 9.6 vCPU-hours."]}}